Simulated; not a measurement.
{"title": "The resistivity that dilute N adds to Cu2Al3", "method": "Plane-wave PAW DFT in our DFT code, at 570 eV with a Fermi–Dirac smearing of 0.1 eV. In a small cell of 90 sites, r²SCAN relaxed each defect from one or more shaken starts with no symmetry, and the lowest end was searched for lower electronic and magnetic states in each functional but LAK, which is run without spin, and only where r²SCAN finds no moment. A moment that gains under 0.01 eV is dropped. That form, and up to two within 0.2 eV of it, were then relaxed with their symmetry held in a large cell of 180 sites at the crystal's own lattice, which chose between them. The resistivity is that of a lone defect in the infinite metal, to all orders in the large cell's self-consistent potential (on 3×3×3 k-points), and is averaged over its equivalent sites and orientations. One at.% is one defect for each 100 of the crystal's atoms. Between the sites, a separate search in that small cell began from the host's own relaxed interstitials, with the guest in the place of a neighbouring host atom. Up to five of its lowest new ends were further starts, and were ranked in the large cell too. One is taken if it's lower by about 0.02 eV or more. At the Al site 1a and the Al site 2d, a separate search in that small cell began with the guest in holes beside the empty site, or in the place of an unlike neighbour that had moved onto it. A few of its lowest new ends were further starts, and were ranked in the large cell too. One is taken if it's lower by about 0.02 eV or more. At the Al site 1a and the Al site 2d, a lower form of another sort, with the guest well off that site or a host atom off its own, is given separately, as a pair. Its gain is from the final runs, while the energies of the next lowest ends are the relaxations', so the two can differ. PBEsol, RPBE and LAK take the same structure, scaled to their own volume of the crystal. It's the cold, dilute limit, with no phonons, clusters or Kondo effect, and with no spin–orbit coupling unless that is named.", "our tests": "In our r²SCAN tests on about ten symmetric defects in six good metals, a denser mesh or a smearing of 0.04 eV changed the resistivity by at most 2%, and a cell of half the size by at most 4% (or 5% for one very weak scatterer). On 28 impurities' places, about twice as many fresh starts of the same kinds found nothing lower by more than about 0.01 eV, but other kinds of start often did. The functionals' spread is no bound on the error. Every guest between the sites also had a separate search, which began with it in a host atom's place. That found a lower form for about one in twelve, all in compounds, and their records give that form or tell of it. About half of all the guests between the sites also had a wider search in VASP, which led to a form lower than ours for about 4% of them, so some of the rest probably have one too. Where H, B, C, N, O, F, P, S, Cl or Ar stands for a host atom, it was also searched from farther off that site. That found a lower form or pair at about one site in five, as their records say. Other guests had that search only in a few roomy hosts. About 600 of the searched sites also had a wider search in VASP, which led to a still lower form or pair at about 4% of them, so some of the rest probably have one too.", "lab check": "This method passed its lab check on elemental metals. The main method differed from the measured residual resistivities of 67 solutes and vacancies, in 12 elemental metals, by 30% on average, where our limit for passing is 35%. The 6 vacancies were off by a factor of 1.6 on average (5 too high), and the 12 solutes in cobalt by a factor of 1.6 on average (11 too low). The worst was a magnetic solute, too low by a factor of 4.9 in r²SCAN, but within a quarter in three other functionals. The main method differed from 6 less certain values, among them Ru's only two, by a factor of 2.3 on average. We found no measurement for Rh, Ir or a compound.", "host": {"formula": "Cu2Al3", "structure": "D513", "space group": "P-3m1 (164)", "a, b and c in r²SCAN, Å": [4.102, 4.102, 4.992]}, "defects": [{"defect": "N as an extra atom that has pushed Cu off its site", "the added resistivity in the dilute limit, in µΩ·cm per at.%, as a mean over directions": {"r²SCAN": 32.8, "PBEsol": 29.5, "RPBE": 26.3, "LAK": 32.6}, "the methods' range, as % of their mean": 21, "that resistivity along each axis, in r²SCAN": {"a": 30.1, "c": 38.2}, "that resistivity from the small cell, in r²SCAN": {"relaxed": 32.3}, "the relaxed defect, in r²SCAN": {"nearest atoms' distances from it, Å (and those of their sites in the perfect crystal)": ["1 Al at 1.86 (1.86)", "1 Al at 1.89 (1.96)", "1 Al at 1.90 (2.16)", "1 Al at 1.92 (2.14)"], "largest move of a host atom, Å": 3.0, "its distance from the nearest site, which is Cu's, Å": 1.43, "host atoms that moved over 1 Å": ["Cu by 3.00 Å, to 2.41 Å from the nearest site, which is Al's"], "swelling of the crystal at a fixed number of sites, Å³, from the stress": 3.2, "Bader charge, e": -2.56, "host atoms' median Bader charges, e": {"Cu": -2.28}}, "search": {"starts": 9, "of which ended in this form": 1, "next lowest ends, in r²SCAN": [{"eV higher, in the large cell": 0.06, "nearest atoms": {"Al": 4}, "shortest distance, Å": 1.85}, {"eV higher, in the large cell": 0.72, "nearest atoms": {"Al": 4, "Cu": 1}, "shortest distance, Å": 1.88}, {"eV higher, in the small cell": 1.75, "nearest atoms": {"Al": 3, "Cu": 2}, "shortest distance, Å": 1.82}]}, "doubts": ["Some of these results are doubtful; see the notes after them."], "notes_on_the_results": {"doubts": ["A host atom has moved 3.00 Å from its site, so the method is less reliable for it."]}}, {"defect": "N beside a vacancy on the Al site 1a", "the added resistivity in the dilute limit, in µΩ·cm per at.%, as a mean over directions": {"r²SCAN": 36.0, "PBEsol": 31.7, "RPBE": 28.8, "LAK": 36.2}, "the methods' range, as % of their mean": 22, "that resistivity along each axis, in r²SCAN": {"a": 32.2, "c": 43.4}, "that resistivity from the small cell, in r²SCAN": {"relaxed": 36.3, "with the host's atoms left on their sites": 38.1}, "the relaxed defect, in r²SCAN": {"nearest atoms' distances from it, Å (and those of their sites in the perfect crystal)": ["1 Al at 1.81 (1.58)", "2 Al at 1.85 (2.08)", "1 Cu at 1.92 (1.52)"], "largest move of a host atom, Å": 0.4, "distance from the site's middle, Å": 2.44, "swelling of the crystal at a fixed number of sites, Å³, from the stress": 5.8, "Bader charge, e": -2.29, "host atoms' median Bader charges, e": {"Cu": -2.28}}, "search": {"starts": 10, "of which ended in this form": 1, "next lowest ends, in r²SCAN": [{"eV higher, in the small cell": 0.4, "nearest atoms": {"Al": 3, "Cu": 1}, "shortest distance, Å": 1.8}, {"eV higher, in the small cell": 1.95, "nearest atoms": {"Al": 1, "Cu": 3}, "shortest distance, Å": 1.83}, {"eV higher, in the small cell": 2.16, "nearest atoms": {"Al": 2, "Cu": 3}, "shortest distance, Å": 1.92}]}, "doubts": ["Some of these results are doubtful; see the notes after them."], "notes_on_the_results": {"doubts": ["In r²SCAN it's only metastable, since the same atoms are 1.24 eV lower as a pair: N at a vacancy of Cu, near Cu on the Al site 1a."]}}, {"defect": "N in a hole 2.4 Å from a vacancy on the Al site 2d", "the added resistivity in the dilute limit, in µΩ·cm per at.%, as a mean over directions": {"r²SCAN": 37.5, "PBEsol": 33.0, "RPBE": 30.1, "LAK": 37.9}, "the methods' range, as % of their mean": 23, "that resistivity along each axis, in r²SCAN": {"a": 33.9, "c": 44.7}, "that resistivity from the small cell, in r²SCAN": {"relaxed": 38.0, "with the host's atoms left on their sites": 39.4}, "the relaxed defect, in r²SCAN": {"nearest atoms' distances from it, Å (and those of their sites in the perfect crystal)": ["1 Al at 1.81 (1.78)", "1 Al at 1.85 (1.75)", "1 Al at 1.86 (2.28)", "1 Cu at 1.95 (1.56)"], "largest move of a host atom, Å": 0.47, "distance from the site's middle, Å": 2.36, "swelling of the crystal at a fixed number of sites, Å³, from the stress": 5.4, "Bader charge, e": -2.27, "host atoms' median Bader charges, e": {"Cu": -2.28}}, "search": {"starts": 7, "of which ended in this form": 1, "next lowest ends, in r²SCAN": [{"eV higher, in the large cell": 0.06, "nearest atoms": {"Al": 3, "Cu": 1}, "shortest distance, Å": 1.84}, {"eV higher, in the small cell": 0.29, "nearest atoms": {"Al": 3, "Cu": 2}, "shortest distance, Å": 1.89}, {"eV higher, in the small cell": 0.38, "nearest atoms": {"Al": 3, "Cu": 1}, "shortest distance, Å": 1.9}]}, "doubts": ["Some of these results are doubtful; see the notes after them."], "notes_on_the_results": {"doubts": ["In r²SCAN it's only metastable, since the same atoms are 1.21 eV lower as a pair: N at a vacancy of Cu, near Cu on the Al site 2d."]}}, {"defect": "N bound to a vacancy on the Cu site", "the added resistivity in the dilute limit, in µΩ·cm per at.%, as a mean over directions": {"r²SCAN": 31.3, "PBEsol": 27.8, "RPBE": 24.5, "LAK": 31.4}, "the methods' range, as % of their mean": 24, "that resistivity along each axis, in r²SCAN": {"a": 28.0, "c": 37.9}, "that resistivity from the small cell, in r²SCAN": {"relaxed": 31.2, "with the host's atoms left on their sites": 32.3}, "the relaxed defect, in r²SCAN": {"nearest atoms' distances from it, Å (and those of their sites in the perfect crystal)": ["1 Al at 1.85 (1.78)", "2 Al at 1.92 (2.06)", "1 Al at 1.92 (2.24)"], "largest move of a host atom, Å": 0.33, "distance from the site's middle, Å": 1.36, "swelling of the crystal at a fixed number of sites, Å³, from the stress": -1.8, "Bader charge, e": -2.57, "host atoms' median Bader charges, e": {"Cu": -2.28}}, "search": {"starts": 7, "of which ended in this form": 4, "next lowest ends, in r²SCAN": [{"eV higher, in the large cell": 0.13, "nearest atoms": {"Al": 4}, "shortest distance, Å": 1.85}, {"eV higher, in the small cell": 1.64, "nearest atoms": {"Al": 3, "Cu": 1}, "shortest distance, Å": 1.8}]}}], "lower pairs": [{"defect": "N at a vacancy of Cu, near Cu on the Al site 1a", "the added resistivity in the dilute limit, in µΩ·cm per at.%, as a mean over directions": {"r²SCAN": 36.4, "PBEsol": 33.8, "RPBE": 29.6, "LAK": 36.4}, "the methods' range, as % of their mean": 20, "its energy less that of N beside a vacancy on the Al site 1a, which has the same atoms, eV": {"r²SCAN": -1.24, "PBEsol": -1.29, "RPBE": -1.08}, "that resistivity along each axis, in r²SCAN": {"a": 32.3, "c": 44.6}, "that resistivity from the small cell, in r²SCAN": {"relaxed": 36.6}, "the relaxed defect, in r²SCAN": {"nearest atoms' distances from it, Å (and those of their sites in the perfect crystal)": ["1 Al at 1.82 (1.40)", "1 Al at 1.94 (2.36)", "2 Al at 1.94 (2.38)"], "largest move of a host atom, Å": 2.57, "distance from the site's middle, Å": 3.02, "its distance from the nearest site, which is Cu's, Å": 1.05, "host atoms that moved over 1 Å": ["Cu by 2.57 Å, to 0.21 Å from the nearest site, which is Al's"], "swelling of the crystal at a fixed number of sites, Å³, from the stress": -4.1, "Bader charge, e": -2.56, "host atoms' median Bader charges, e": {"Cu": -2.26}}, "search": {"starts": 12, "of which ended in this form": 1, "next lowest ends, in r²SCAN": [{"eV higher, in the large cell": 0.29, "nearest atoms": {"Al": 4}, "shortest distance, Å": 1.85}, {"eV higher, in the large cell": 1.23, "nearest atoms": {"Al": 3, "Cu": 1}, "shortest distance, Å": 1.81}]}, "doubts": ["Some of these results are doubtful; see the notes after them."], "notes_on_the_results": {"doubts": ["Even the large cell's outer half moves by 0.04 Å (rms), where under 0.01 is usual, so the defect's resistivity and energy may depend on the cell."]}}, {"defect": "N at a vacancy of Cu, near Cu on the Al site 2d", "the added resistivity in the dilute limit, in µΩ·cm per at.%, as a mean over directions": {"r²SCAN": 38.7, "PBEsol": 35.1, "RPBE": 31.2, "LAK": 39.0}, "the methods' range, as % of their mean": 22, "its energy less that of N in a hole 2.4 Å from a vacancy on the Al site 2d, which has the same atoms, eV": {"r²SCAN": -1.21, "PBEsol": -1.32, "RPBE": -1.21}, "that resistivity along each axis, in r²SCAN": {"a": 35.3, "c": 45.5}, "that resistivity from the small cell, in r²SCAN": {"relaxed": 39.5}, "the relaxed defect, in r²SCAN": {"nearest atoms' distances from it, Å (and those of their sites in the perfect crystal)": ["1 Al at 1.84 (1.83)", "1 Al at 1.85 (1.50)", "1 Al at 1.92 (2.68)", "1 Al at 1.93 (2.61)"], "largest move of a host atom, Å": 2.77, "distance from the site's middle, Å": 2.94, "its distance from the nearest site, which is Cu's, Å": 1.22, "host atoms that moved over 1 Å": ["Cu by 2.77 Å, to 0.25 Å from the nearest site, which is Al's"], "swelling of the crystal at a fixed number of sites, Å³, from the stress": -4.2}, "search": {"starts": 8, "of which ended in this form": 1, "next lowest ends, in r²SCAN": [{"eV higher, in the large cell": 0.06, "nearest atoms": {"Al": 4}, "shortest distance, Å": 1.85}]}}], "where it sits": {"about": "Each place's energy over the lowest one's, in eV, with any host atom that it replaces returned to the crystal. Vibrations are left out, and this doesn't say how much dissolves. Those of the lower pairs that have a displaced host atom are left out of all this, and can be the lowest near a bound. The energies depend on the host's chemical potentials, and are given at the two outer bounds, where one of its own point defects costs nothing. A compound that forms a second phase first can stop an eV or more short of either. A functional is left out if those defects lack it, or if in it they would form by themselves. A place that is lowest at both bounds is lowest at any composition, and otherwise these don't settle it.", "at the bound that is rich in Cu": {"as an extra atom that has pushed Cu off its site": {"r²SCAN": 0.0, "PBEsol": 0.0, "RPBE": 0.0}, "beside a vacancy on the Al site 1a": {"r²SCAN": 1.21, "PBEsol": 1.31, "RPBE": 0.99}, "in a hole 2.4 Å from a vacancy on the Al site 2d": {"r²SCAN": 1.22, "PBEsol": 1.27, "RPBE": 1.03}, "bound to a vacancy on the Cu site": {"r²SCAN": 0.08, "PBEsol": 0.09, "RPBE": 0.06}}, "at the bound that is rich in Al": {"as an extra atom that has pushed Cu off its site": {"r²SCAN": 0.4, "PBEsol": 0.31, "RPBE": 0.26}, "beside a vacancy on the Al site 1a": {"r²SCAN": 1.92, "PBEsol": 1.88, "RPBE": 1.47}, "in a hole 2.4 Å from a vacancy on the Al site 2d": {"r²SCAN": 1.94, "PBEsol": 1.85, "RPBE": 1.5}, "bound to a vacancy on the Cu site": {"r²SCAN": 0.0, "PBEsol": 0.0, "RPBE": 0.0}}, "halfway between those": {"as an extra atom that has pushed Cu off its site": {"r²SCAN": 0.16, "PBEsol": 0.11, "RPBE": 0.1}, "beside a vacancy on the Al site 1a": {"r²SCAN": 1.52, "PBEsol": 1.55, "RPBE": 1.2}, "in a hole 2.4 Å from a vacancy on the Al site 2d": {"r²SCAN": 1.54, "PBEsol": 1.51, "RPBE": 1.24}, "bound to a vacancy on the Cu site": {"r²SCAN": 0.0, "PBEsol": 0.0, "RPBE": 0.0}}}, "series": ["The resistivity of N between the sites in conductors for wiring", "The resistivity of foreign atoms between the sites of Cu2Al3", "The resistivity of N in place of an atom in conductors for wiring", "The resistivity of foreign atoms on the Al site 1a of Cu2Al3", "The resistivity of foreign atoms on the Al site 2d of Cu2Al3", "The resistivity of foreign atoms on the Cu site of Cu2Al3", "The resistivity of N paired with a vacancy or a displaced atom in conductors for wiring"], "structures, in r²SCAN": {"crystal": {"primitive vectors, Å": [[4.1021, 0.0, 0.0], [-2.051, 3.5525, 0.0], [0.0, 0.0, 4.9923]], "atoms, Å": ["Al 0 0 0", "Al 0 2.3683 1.7487", "Al 2.051 1.1842 3.2436", "Cu 0 2.3683 4.1957", "Cu 2.051 1.1842 0.7966"], "supercell, in primitive vectors": [[0, 0, 3], [2, 4, 1], [-2, 2, -1]]}, "N as an extra atom that has pushed Cu off its site": {"place in the crystal, Å": [-3.031, 0.723, 1.735], "nearest atoms, from there": ["N 0 0 0", "Al 0.934 0.477 1.539", "Al -1.076 1.555 0.045", "Al -0.887 -0.571 -1.584", "Al 0.88 -1.708 0.024", "Cu -1.122 1.669 2.557", "Cu -1.116 1.7 -2.555", "Cu 3.105 -0.72 0.814", "Cu -3.149 0.468 -0.974", "Cu 0.998 -1.93 2.53", "Cu 0.976 -1.95 -2.528", "Cu -1.056 -3.057 -0.976", "Al 0.993 2.728 -1.74", "Al 3.034 1.674 -0.038", "Al 2.938 -0.642 -1.744", "Al -3.144 0.476 1.518", "Al 0.961 0.465 -3.371", "Al -1.075 -0.735 3.291", "Al -1.03 -3.082 1.512", "Al -3.121 -1.905 0.023", "Cu -1.022 3.923 -0.934", "Cu 3.038 1.63 2.413", "Cu 0.95 0.451 4.087", "Cu 3.058 1.675 -2.55", "Cu 2.992 -3.004 -0.915", "Cu -3.055 -1.858 -2.478", "Al -1.057 3.962 1.508"]}, "N beside a vacancy on the Al site 1a": {"place in the crystal, Å": [0.0, 0.0, 0.0], "nearest atoms, from there": ["N 0 1.42 -1.982", "Cu 0 -2.328 0.734", "Cu 2.046 -1.22 -0.759", "Cu -2.046 -1.22 -0.759", "Cu 2.079 1.212 0.772", "Cu -2.079 1.212 0.772", "Cu 0 2.584 -0.454", "Al 1.796 1.041 -1.738", "Al -1.796 1.041 -1.738", "Al 2.023 -1.147 1.711", "Al -2.023 -1.147 1.711", "Al 0 -2.347 -1.743", "Al 0 2.28 1.835", "Al 0 -2.347 3.194", "Al 2.083 1.176 3.218", "Al -2.083 1.176 3.218", "Al 2.057 -1.204 -3.253", "Al -2.057 -1.204 -3.253", "Al 4.072 -0.006 -0.003", "Al -4.072 -0.006 -0.003", "Al 2.039 -3.554 0.005", "Al -2.039 -3.554 0.005", "Al 2.084 3.601 0.072", "Al -2.084 3.601 0.072", "Al 0 2.461 -3.46", "Cu 4.022 2.346 -0.803", "Cu -4.022 2.346 -0.803"]}, "N in a hole 2.4 Å from a vacancy on the Al site 2d": {"place of the site that lost its atom, Å": [0.0, 2.368, 1.749], "nearest atoms, from there": ["N -2.357 -0.096 0.118", "Cu 0.016 -0.022 -2.496", "Al -1.955 1.024 -1.314", "Al -1.786 -1.125 1.488", "Al 1.867 -1.097 1.432", "Cu 2.072 -1.208 -1.007", "Al -0.001 2.189 1.435", "Cu 0.003 2.43 -1.021", "Cu 0.031 0.021 2.646", "Cu -2.028 -1.473 -1.218", "Al 2.011 1.16 -1.666", "Al 0.064 -2.409 -1.754", "Al 0.006 -2.36 3.239", "Al 2.06 1.192 3.231", "Al -2.054 1.206 3.25", "Al 4.051 -0.018 0.005", "Al 2.043 -3.52 0.001", "Al 2.025 3.532 0.008", "Al -2.024 3.584 0.02", "Al -2.027 -3.634 -0.03", "Al -0.001 2.32 -3.485", "Al -4.199 0.076 0.086", "Al 2.054 -1.173 -3.498", "Al -2.044 -1.111 -3.55", "Cu -2.065 -1.151 4.03", "Cu 2.056 -1.182 4.032", "Cu 0.007 2.38 4.047", "Cu -4.119 0.002 -2.548", "Cu -4.098 2.393 -0.991", "Cu -4.173 0.053 2.585", "Al -4.11 2.409 1.515"]}, "N bound to a vacancy on the Cu site": {"place in the crystal, Å": [0.0, 2.368, 4.196], "nearest atoms, from there": ["N 0 -0.967 -0.953", "Al 0 -2.094 0.606", "Al 1.954 1.155 0.801", "Al -1.954 1.155 0.801", "Al 0 -0.01 2.43", "Al 1.908 -1.179 -0.998", "Al -1.908 -1.179 -0.998", "Al 0 -0.005 -2.537", "Al 0 2.391 -0.923", "Cu 0 2.405 1.594", "Cu 2.102 -1.198 1.589", "Cu -2.102 -1.198 1.589", "Cu 3.986 -0.005 -0.013", "Cu -3.986 -0.005 -0.013", "Cu 2.033 -3.522 0.029", "Cu -2.033 -3.522 0.029", "Cu 2.045 3.554 0.016", "Cu -2.045 3.554 0.016", "Cu 0 2.367 -3.355", "Cu 2.084 -1.204 -3.494", "Cu -2.084 -1.204 -3.494", "Al 2.06 -1.184 4.021", "Al -2.06 -1.184 4.021", "Al 0 2.365 4.034", "Al 4.048 -0.014 -2.453", "Al -4.048 -0.014 -2.453"]}, "N at a vacancy of Cu, near Cu on the Al site 1a": {"place of the site that lost its atom, Å": [0.0, 0.0, 0.0], "nearest atoms, from there": ["Cu 0.006 -0.003 0.208", "Cu 0.072 2.276 -0.786", "Cu -1.935 -1.2 -0.786", "Cu -2.08 1.201 0.797", "Cu 2.078 1.259 0.774", "Cu -0.052 -2.429 0.774", "Al 1.981 0.733 -1.659", "Al 0.355 -2.082 -1.659", "Al 1.966 -1.135 1.551", "Al -1.97 1.137 -1.719", "Al 0.004 2.346 1.725", "Al -2.03 -1.176 1.725", "N 2.063 -1.191 -1.849", "Al 0.071 2.31 -3.223", "Al -1.966 -1.217 -3.223", "Al 2.069 1.195 3.204", "Al 0 -2.39 3.204", "Al -2.04 1.178 3.235", "Al -2.003 3.53 0.001", "Al -4.058 -0.03 0.001", "Al 4.089 -0.008 0.223", "Al 2.052 -3.537 0.223", "Al 2.058 3.582 0.011", "Al -2.073 -3.573 0.011", "Al 2.053 -1.185 -3.667", "Al 3.741 -2.16 -1.724"]}, "N at a vacancy of Cu, near Cu on the Al site 2d": {"place of the site that lost its atom, Å": [0.0, 2.368, 1.749], "nearest atoms, from there": ["Cu 0.243 0.024 0.031", "Al -2.059 0.56 -1.243", "Al -1.707 -1.295 1.26", "Cu -0.13 2.29 -1.025", "Cu -0.006 0.013 -2.513", "Cu -0.007 -0.019 2.518", "Al -0.191 -2.205 -1.414", "Cu 2.103 -1.249 -1.006", "Al -0.017 2.23 1.427", "Al 1.992 -1.162 1.465", "Al 2.013 1.156 -1.671", "N -2.832 -0.789 -0.108", "Al -2.086 1.168 3.203", "Al 2.056 1.177 3.237", "Al 1.989 3.515 -0.016", "Al 0.017 -2.391 3.304", "Al -2.048 3.529 -0.012", "Al 4.094 -0.017 -0.001", "Al 2.083 -3.561 0.013", "Al -2.059 -1.17 -3.413", "Al 2.031 -1.161 -3.491", "Al 0.015 2.352 -3.507", "Al -1.942 -3.797 0.039", "Al -3.666 -2.02 -1.335", "Al -4.399 0.162 0.173", "Cu -2.065 -1.185 3.945", "Cu -0.013 2.354 4.002", "Cu -4.164 0.069 -2.625", "Cu -4.225 0.063 2.608"]}}, "run_times": ["r²SCAN relaxation of the perfect crystal in our DFT code (5 atoms): 18 s on 8 vCPUs (AMD EPYC).", "r²SCAN relaxations from several starts, without symmetry, in our DFT code, 11 runs (90 to 91 atoms): 415 to 4,838 s each on 16 vCPUs (AMD EPYC, AMD EPYC 9755, Intel Xeon, Intel Xeon 6975P-C).", "r²SCAN relaxation in our DFT code, 12 runs (180 to 181 atoms): 269 to 792 s each on 16 vCPUs (AMD EPYC, AMD EPYC 9755, Intel Xeon, Intel Xeon 6975P-C).", "r²SCAN search for lower electronic states in our DFT code, 6 runs (90 to 91 atoms): 350 to 904 s each on 16 vCPUs (AMD EPYC, AMD EPYC 9755, AMD EPYC 9R45, Intel Xeon).", "PBEsol stresses of the perfect crystal, for its volume, in our DFT code (5 atoms): 31 s on 8 vCPUs (AMD EPYC).", "PBEsol search for lower electronic states in our DFT code, 6 runs (90 to 91 atoms): 178 to 834 s each on 16 vCPUs (AMD EPYC, Intel Xeon, Intel Xeon Platinum 8259CL).", "RPBE stresses of the perfect crystal, for its volume, in our DFT code (5 atoms): 31 s on 8 vCPUs (AMD EPYC).", "RPBE search for lower electronic states in our DFT code, 6 runs (90 to 91 atoms): 211 to 866 s each on 16 vCPUs (AMD EPYC, Intel Xeon).", "r²SCAN residual resistivity in our DFT code, 15 runs (90 to 181 atoms): 121 to 921 s each on 16 vCPUs (AMD EPYC, AMD EPYC 9755, Intel Xeon, Intel Xeon 6975P-C).", "PBEsol residual resistivity in our DFT code, 6 runs (180 to 181 atoms): 241 to 834 s each on 16 vCPUs (AMD EPYC, Intel Xeon).", "RPBE residual resistivity in our DFT code, 6 runs (180 to 181 atoms): 267 to 678 s each on 16 vCPUs (AMD EPYC, Intel Xeon, Intel Xeon 6975P-C).", "LAK stresses of the perfect crystal, for its volume, in our DFT code (5 atoms): 39 s on 8 vCPUs (AMD EPYC).", "LAK residual resistivity in our DFT code, 5 runs (180 to 181 atoms): 323 to 700 s each on 16 vCPUs (AMD EPYC, Intel Xeon, Intel Xeon 6975P-C).", "r²SCAN single point on the perfect supercell in our DFT code, 2 runs (90 to 180 atoms): 28 to 33 s each on 16 vCPUs (AMD EPYC).", "PBEsol single point on the perfect supercell in our DFT code (180 atoms): 27 s on 16 vCPUs (AMD EPYC).", "RPBE single point on the perfect supercell in our DFT code (180 atoms): 31 s on 16 vCPUs (AMD EPYC).", "r²SCAN stresses of the perfect crystal, for its volume, in our DFT code (5 atoms): 45 s on 8 vCPUs (AMD EPYC).", "LAK residual resistivity in our DFT code, in which at least one calculation stopped for want of memory: 268 s on 16 vCPUs (AMD EPYC).", "LAK residual resistivity in our DFT code (180 atoms): 27 s on one H100."]}